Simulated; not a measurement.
{"formula": "MgHg2Te3", "space_group": "Cc", "property": "large polarons", "method": {"name": "r²SCAN+rVV10, by Fröhlich's model and Feynman's solution of it, from the band masses, the Born charges and the vibrations at Γ, with the response to a field in r²SCAN", "program": "dft", "known_error": "In our tests on six simple semiconductors and halides, the electrons' coupling lay within 20% of the value that follows from measurements in five (listed by Devreese, arXiv:cond-mat/0004497) and was half of it in CuCl (whose measured phonon we took from memory), and holes, edges of d or f bands and compounds of Pb, Bi or Po weren't tested."}, "notes": ["Spin–orbit coupling is left out. Where an edge is made of the levels of Hg or Te, other than s levels, it can change that carrier's mass severalfold, and the other values change with the mass.", "Masses are in electron masses, at the polar phonons' energy from each band edge, and α is the Fröhlich coupling. The model leaves out short-range forces, which can trap a carrier whatever its α.", "The remaining notes are on the crystal's structure and ground state.", "The ground state's two gaps alone don't show whether spin–orbit coupling has inverted the bands.", "Without spin–orbit coupling, a narrow gap in r²SCAN+rVV10 of a compound of Sb, Te, Hg or Tl can be too wide as well as too narrow.", "With spin–orbit coupling a gap in r²SCAN+rVV10 is usually too narrow, unless the bands are inverted, so it needn't be nearer the real one than the gap without."], "caution": "Some of these results are doubtful; see the notes after them.", "structure": {"cell": {"a": 7.952, "b": 13.764, "c": 7.976, "beta": 109.63}, "sites": [["Mg", "4a", 0, 0.0832, 0], ["Hg", "4a", 0.0017, 0.4171, 1.0021], ["Hg", "4a", 0.0029, 0.2491, 0.504], ["Te", "4a", 0.3723, 0.0841, 0.1258], ["Te", "4a", 0.3799, 0.252, 0.6274], ["Te", "4a", 0.3798, 0.4196, 0.1303]], "relaxed_in": "r²SCAN+rVV10", "starting_structure": "a calculated one from the Open Quantum Materials Database"}, "values": {"electron_frohlich_coupling": null, "electron_polaron_binding_meV": null, "electron_polaron_mass_m_e": null, "hole_frohlich_coupling": null, "hole_polaron_binding_meV": null, "hole_polaron_mass_m_e": null, "mean_longitudinal_polar_phonon_meV": null}, "ground_state": {"method": "r²SCAN+rVV10", "program": "dft", "energy_above_hull_meV_per_atom": 13, "magnetic_order": "none"}, "notes_on_the_results": {"notes": ["A polar vibration is so soft that the coupling depends on small errors in the forces. The lowest polar one lies at 17 cm⁻¹, and its kinetic energy is 72% Hg and 28% Te. Adding (2.5 meV)² to the square of each vibration's energy changes the coupling by more than our limit of 8%.", "ε∞ is 9.27 and ε₀ is 15.4, and 1/ε∞ − 1/ε₀, as a mean over directions, is 0.0428. The longitudinal polar modes that screen most lie between 5 and 32 meV. One mean stands for them only roughly. Of all this, only ε∞ counts as a value.", "Electrons, at Γ: the conductivity mass is 0.066, and α uses ⟨√m⟩² = 0.066. Summed over the polar modes, α is 0.36, and with a mean phonon of 14 meV the length √(ħ/2mω) is 64.2 Å. The polaron is bound by 5.1 meV, and its mass is 0.071. None of these numbers for the electrons counts as a value, since they rest on that soft vibration.", "Holes, at Γ: the conductivity mass is 0.45, and α uses ⟨√m⟩² = 0.46, over 3 bands. Summed over the polar modes, α is 0.95, and with a mean phonon of 14 meV the length √(ħ/2mω) is 24.5 Å. The polaron is bound by 13.5 meV, and its mass is 0.54. With the band's anisotropy, the coupling is taken to add to the polaron's mass as α = 1.07 would in a round band. By direction and band, the masses run from about 0.059 to 1.6 or more, so one mass stands for them only roughly. None of these numbers for the holes counts as a value, since they rest on that soft vibration.", "The lowest vibration at Γ, at 17 cm⁻¹, is too near zero to tell whether the crystal would distort.", "With so narrow a calculated gap, ε∞ and a light band's mass can be far off, and the polarons' values with them."]}, "run_times": {"this_property": ["r²SCAN+rVV10 finite-difference Γ-point phonons with their ground state (12 atoms, 96 k-points): 18 s on one H100 GPU.", "r²SCAN DFPT permittivity and Born charges with their ground state (12 atoms, 96 k-points, further k-points of its own for the field's response): 11 min on 4 vCPUs (Intel Xeon 6975P-C).", "r²SCAN+rVV10 single point with band energies, 2 runs (12 atoms, 63 k-points): 12 s (bands at 8 k-points) and 34 s (bands at 105 k-points) on 16 vCPUs (AMD EPYC).", "Together these used 56 vCPU-minutes and 18 s of an H100."]}}